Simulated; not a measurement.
{"formula": "CuMg2InS4", "space_group": "I-42m", "property": "point defect", "of": {"defect": "In on Mg's site"}, "method": {"name": "HSE06 supercell at one k-point, with the atoms held where r²SCAN left them after a search in PBEsol, and corrected for its size", "program": "VASP 6.6.1, with our DFT code for the band gap and the permittivities, and pydefect 0.10.1 for the correction"}, "notes": ["Charges from +1 to −1 were calculated, in a supercell of 48 atoms whose images lie 10.5 Å apart. There, at one mean-value k-point, away from Γ, VASP relaxed ten defect structures with PBEsol, and then, with r²SCAN, the best at each charge that the defect held. A relaxation stops, often at its first step in the second functional, once it is predicted to gain under 4 meV more in the first or 8 meV in the second, and that gain is counted. One that runs out of steps may have up to 50 meV left. The size correction (after Kumagai and Oba) uses a static permittivity of 7.9 to 8.0 by axis.", "Only the nearest neighbours are listed, so longer bonds may be left out.", "The remaining notes are on the crystal's structure and ground state.", "r²SCAN puts Cu's and Ag's filled d levels too high, so such a compound's gap is typically 0.6 to 1.1 eV too narrow, and can close."], "caution": "Some of these results are doubtful; see the notes after them.", "structure": {"cell": {"a": 5.609, "c": 11.159}, "sites": [["Cu", "2a", 0, 0, 0], ["Mg", "4d", 0, 0.5, 0.25], ["In", "2b", 0, 0, 0.5], ["S", "8i", 0.2385, 0.2385, 0.1223]], "relaxed_in": "r²SCAN", "starting_structure": "a calculated one, made by putting other elements into a structure from the Materials Project or the Crystallography Open Database and relaxing it with the learned potential PET-OMat"}, "values": {"host_band_gap_eV": 2.4, "stable_charges": [1, 0], "further_charges_may_be_stable": true, "transition_levels": [{"charges": "+1/0", "above_valence_band_eV": null, "below_conduction_band_eV": null}]}, "ground_state": {"method": "r²SCAN", "program": "our DFT code", "energy_above_hull_meV_per_atom": 28, "magnetic_order": "none"}, "notes_on_the_results": {"notes": ["VASP then ran HSE06 on four of the defect's structures and on the perfect cell, with the atoms held. Those are the states that were stable in r²SCAN or might become so, and the hybrid hasn't tested any other charge. The valence-band top is the perfect cell's highest level, moved by r²SCAN's step from its k-point to the true top, and the gap of 2.4 eV is HSE06's by our DFT code.", "As the Fermi level rises through the gap, the defect's charge goes from +1 to 0. (+1/0) isn't settled: at a charge of 0, the study in r²SCAN, with self-interaction taken out, traps its electron, and the hybrid binds it less than that study does, and by under 0.6 eV if at all, on a structure from that study. It isn't known whether the defect can turn negative.", "Counting from the valence-band top, the study from r²SCAN's energies, in the same gap, has (+1/0) at 2.09 eV. That study's energy at a charge of 0 isn't plain r²SCAN's, whose self-interaction tends to spread a carrier. The trapped electron's energy is taken from its orbital, as calculated in the same structure without that carrier. Not all of that study's levels are settled.", "At a charge of +1, it has 4 S at 2.47 Å, where Mg had 4 S at 2.44 Å.", "With self-interaction taken out, the study in r²SCAN traps an electron 0.32 eV from the conduction-band bottom, at a charge of 0. Methods can differ by half an eV or more on such a carrier, even on one structure.", "These further numbers aren't settled. A state at a charge of 0 isn't counted, since a carrier is bound less than in r²SCAN with its self-interaction taken out. If it is counted, then by HSE06's own states, at +1, 0 and −1, (+1/0) lies 0.11 eV inside the conduction band.", "No starting structure put a second electron into the first one's distortion, so a state with two may lie lower than any here, which would deepen its level or add one.", "HSE06 often makes so wide a gap too narrow, by a few tenths of an eV or, in the widest, by over 2 eV, so levels may lie further from one edge or both than is given, and one just inside the true gap may be missed."], "on_the_method": {"known_error": "This sort of defect wasn't checked systematically, but donors' levels deeper than 0.1 eV were 0.3 eV from measured ones on average, and anion vacancies' 0.5 eV."}}, "run_times": {"this_property": ["Our DFT code, r²SCAN single point (8 atoms, 75 k-points): 8 s on 4 vCPUs (AMD EPYC).", "Our DFT code, HSE06 single point (8 atoms, 75 k-points): 22 s on 16 vCPUs (AMD EPYC).", "Our DFT code, r²SCAN single point with band energies (8 atoms, 5×5×5 k-mesh, bands at 4 k-points): 8 s on 4 vCPUs (AMD EPYC).", "Our DFT code, r²SCAN DFPT Γ-point phonons, permittivity and Born charges with their ground state (8 atoms, 5×5×5 k-mesh, further k-points of its own for the field's response): 29 s on 16 vCPUs (AMD EPYC).", "pydefect, finite-size charge corrections, 17 runs: 2 to 3 s each on 4 vCPUs, summing to 39 s.", "Its runs, timed or not, include those on the perfect crystal, and the semilocal search for the defect's structures."]}}